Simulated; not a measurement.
{"material": "A free film of polar orthorhombic (Pca2₁) HfO2 with (101) faces, 4 layers of cations thick, in a 1×2 cell, at its crystal's own lattice, with 1 × (O²⁻ added on the polarisation's positive face and O²⁻ taken off on its negative one) in the cell", "series": ["A free film of polar orthorhombic (Pca2₁) HfO2 with (101) faces, in a 1×2 cell, at its crystal's own lattice, with 1 × (O²⁻ added on the polarisation's positive face and O²⁻ taken off on its negative one) in the cell. What changes is the thickness.", "A free film of a compound in the phase polar orthorhombic (Pca2₁) with (101) faces, 4 layers of cations thick, in a 1×2 cell, at its crystal's own lattice, with 1 × (O²⁻ added on the polarisation's positive face and O²⁻ taken off on its negative one) in the cell. What changes is the compound."], "method": "Plane-wave PAW DFT in VASP 6.6.1, with static nuclei and a 600 eV cutoff, on a neutral periodic film of Hf16O32 with 14 Å of vacuum and a dipole correction. It was cut from the crystal's r²SCAN+rVV10 structure (indexed on a cell of 5.225, 5.015 and 5.038 Å at 90.0°, 90.0° and 90.0°), with a face of 5.015 × 14.516 Å at 90.0°. Energies are on a 2×1 k-mesh that is shifted off Γ. Levels are on a 2×1 one with Γ, which can miss a band's edge, and so are HSE06's energies, as differences from r²SCAN+rVV10's. One-shot HSE06 is HSE06's energy and levels on r²SCAN+rVV10's orbitals, without self-consistency. There is no vibrational energy, substrate or electrode. The learned potential PET-MAD, with an electrostatic term of ours, relaxed 738 arrangements of a face on 1 cut of the crystal, with the inside held, and then 26 whole films. It also relaxed 10 starts made from the forms that like films take at another thickness or strain, in a smaller cell or in a like compound. With steps from PET-MAD, r²SCAN+rVV10 relaxed 6 structures, and this is the lowest that keeps the phase. The others ended -0.19, -0.25, +0.53, -0.95 and -1.27 eV from it. No larger cell was searched, and no other phase unless this film or a like one fell into it. Its cations were cut only as they can be in the face's smallest cell. Every atom was free, with no symmetry. The other functionals' values are single points on that structure and on its crystal's. By our own marks, a film keeps its phase if at most a twentieth of its middle layers' bonds break, as few are new, and as vectors they lie within 0.35 Å of the crystal's on average. A bond that moves by over 1.2 Å counts as broken.", "known_errors": ["We have no measured energy for this sort of ending.", "The crystals' ionisation energies in HSE06, one-shot or self-consistent, against 9 from photoemission on oxides and GaN: 7% off on average (our mark is 10%), and 3 are too large in size; the changes between them are 71% off (mark 50%), and 24 of 27 go the right way. This missed our marks.", "A search with twice the effort, from another seed, found a lower form, by over 0.02 J/m², in 3 of 34 films with an ending or moved ions that keep their phase. The largest gain was 0.09 J/m², or 8% of their mean surface energy.", "The records give the forms so found, but a film with no such start may have missed as much.", "In PBEsol, Quantum ESPRESSO's energies for each area differ from VASP's by 1.1% on average, in 82 of our bare films.", "On average over the 348 of our bare HfO2 films that had both, one-shot HSE06 differs from self-consistent HSE06 by 0.3% in the energy for each area, +0.05 eV (+0.6%) in the ionisation energy and +0.13 eV (+2.5%) in the gap.", "Another code, our DFT code, with its own PAW files, puts the polar, antipolar and tetragonal crystals' r²SCAN+rVV10 energies over the monoclinic's within 2.1 meV per cation of VASP's, and within 3.5%."], "doubts": ["Some of these results are doubtful; see the notes after them."], "thickness_at_the_crystal's_density_nm": 0.73, "r²SCAN+rVV10_phase": "Of the 62 bonds that its middle has as cut, it has broken 0, and it has made 0 new. As vectors they lie 0.31 Å from the crystal's. The coordination there is 6.4. So it keeps its phase. It is only metastable, as another film that was found lies 1.27 eV a cell (80 meV per cation) lower in r²SCAN+rVV10, at the same lattice. Of the 62 bonds that that one's middle has as cut, it has broken 11, and it has made 5 new. As vectors they lie 0.74 Å from the crystal's. The coordination there is 6.1. So it has left its phase, as it was cut.", "energies": {"about": "The film's energy over that of its crystal, for the area of its two faces, so it's their mean.", "surface_energy_J_per_m2": {"r²SCAN+rVV10": 2.119, "r²SCAN": 1.866, "PBEsol": 1.744, "LDA": 2.001, "one-shot HSE06": 1.725, "HSE06": 1.719, "spread_as_percent_of_the_main_value": 19}, "the_compound's_usual_phase": "monoclinic (P2₁/c)", "the_film's_energy_over_that_phase's_crystal_meV_per_cation": {"r²SCAN+rVV10": 1248.2, "r²SCAN": 1121.3, "PBEsol": 1050.4, "LDA": 1185.0, "one-shot HSE06": 1051.4, "HSE06": 1048.6}, "its_own_crystal's_part_of_that_meV_per_cation": {"r²SCAN+rVV10": 44.8, "r²SCAN": 61.7, "PBEsol": 60.0, "LDA": 48.6, "one-shot HSE06": 71.9, "HSE06": 72.4}, "energy_of_the_change_from_the_bare_film_eV": {"for": "each pair of charges", "r²SCAN+rVV10": -0.686, "r²SCAN": -0.731, "PBEsol": -0.58, "LDA": -0.165, "one-shot HSE06": -0.615, "HSE06": -0.603, "methods_agree_on_the_sign": "yes"}}, "r²SCAN+rVV10_stress": {"about": "The film's stress beyond its crystal's, as the mean of its two faces. It's positive where a face would shrink, and x is along the cell's first axis.", "surface_stress_N_per_m": {"xx": -0.73, "yy": 5.95, "xy": -1.04}}, "r²SCAN+rVV10_polarisation": {"the_crystal's_bound_charge_by_formal_charges": "1.82 e on each face of the cell (40 μC/cm²), positive on the bottom", "opposite_charge_of_the_moved_ions_e": 2, "cations'_mean_shift_against_the_anions_along_x_y_and_the_normal_A": {"in_the_crystal": [0.0, -0.199, -0.207], "in_the_film's_middle": [-0.024, -0.223, -0.282]}, "about_that_shift": "The film's is only rough, and can be about 0.1 Å off. It's taken from the anions that are bonded to its middle cations, so it weighs them unevenly and takes in the next layers too."}, "levels_eV": {"the_top's_vacuum_over_the_bottom's": {"r²SCAN+rVV10": 0.02, "r²SCAN": 0.02, "PBEsol": 0.0, "LDA": 0.0, "HSE06": 0.03}, "about_the_edges": "Against the vacuum beside each face. The film's own edges are its last filled and first empty levels, wherever in the film they lie. The crystal's edges are those of the bulk, placed by the mean potential at the middle layers' cations, so they leave out surface states and confinement.", "the_film's_own_edges": {"r²SCAN+rVV10": {"top": {"ionisation_energy": 6.19, "electron_affinity": 2.87}, "bottom": {"ionisation_energy": 6.17, "electron_affinity": 2.85}, "gap": 3.32}, "one-shot HSE06": {"top": {"ionisation_energy": 6.95, "electron_affinity": 2.54}, "bottom": {"ionisation_energy": 6.93, "electron_affinity": 2.52}, "gap": 4.41}, "HSE06": {"top": {"ionisation_energy": 6.9, "electron_affinity": 2.6}, "bottom": {"ionisation_energy": 6.87, "electron_affinity": 2.57}, "gap": 4.3}}, "the_crystal's_edges": {"r²SCAN+rVV10": {"top": {"ionisation_energy": 7.05, "electron_affinity": 2.13}, "bottom": {"ionisation_energy": 7.03, "electron_affinity": 2.11}, "gap": 4.91}, "one-shot HSE06": {"top": {"ionisation_energy": 7.8, "electron_affinity": 1.65}, "bottom": {"ionisation_energy": 7.78, "electron_affinity": 1.62}, "gap": 6.15}, "HSE06": {"top": {"ionisation_energy": 7.76, "electron_affinity": 1.7}, "bottom": {"ionisation_energy": 7.73, "electron_affinity": 1.67}, "gap": 6.06}}, "change_in_the_crystal's_ionisation_energy_from_the_bare_film_as_the_faces'_mean": {"r²SCAN+rVV10": 0.54, "one-shot HSE06": 0.54, "HSE06": 0.55, "methods_agree_on_the_sign": "yes"}}, "r²SCAN+rVV10_structure": {"about": "Coordinations are Hoppe's effective ones, with their weighted bond lengths. An anion's charge is Bader's, with its hydrogens'. A face's anions are those down to 1.2 Å under its outer layer of cations.", "space_group_within_0.05_A": "P1", "its_cut_leaves_two_like_faces": false, "the_crystal": {"coordination": 6.8, "bond_A": 2.131, "bader_charge_e": 2.66, "anions": ["8 O on 3 cations at 2.10 Å, -1.32 e", "8 O on 4 cations at 2.17 Å, -1.34 e"]}, "layers_of_cations_from_the_top": {"coordination": [4.9, 6.4, 6.4, 4.8], "bond_A": [2.06, 2.129, 2.136, 2.046], "bader_charge_e": [2.59, 2.65, 2.63, 2.56]}, "spacings_between_them_A": [1.675, 1.883, 1.63], "their_changes_from_the_crystal's_percent": [-7.6, 3.9, -10.1], "each_face's_anions_and_any_foreign_ones_inside": {"top": ["3 O on 2 cations at 2.01 Å, -1.26 e", "6 O on 3 cations at 2.12 Å, -1.30 e"], "bottom": ["3 O on 2 cations at 2.01 Å, -1.25 e", "5 O on 3 cations at 2.16 Å, -1.32 e"]}, "cell_A": [[5.015, 0.0, 0.0], [0.0, 14.516, 0.0], [0.0, 0.0, 21.3]], "fractional_positions": {"O": "0.8621 0.4969 0.6712; 0.7041 0.0183 0.6537; 0.5229 0.2540 0.6329; 0.0898 0.8227 0.6323; 0.5844 0.7438 0.6320; 0.0034 0.2817 0.6223; 0.4471 0.5072 0.6135; 0.1370 0.1133 0.5868; 0.0695 0.6252 0.5796; 0.4677 0.8908 0.5512; 0.9337 0.9466 0.5461; 0.9239 0.4396 0.5459; 0.4586 0.3760 0.5416; 0.5723 0.1288 0.5348; 0.5314 0.6349 0.5331; 0.9219 0.7648 0.5098; 0.9263 0.2537 0.5038; 0.4466 0.7793 0.4625; 0.0968 0.0938 0.4586; 0.4516 0.2650 0.4541; 0.5657 0.5050 0.4496; 0.0591 0.5874 0.4487; 0.5575 0.0064 0.4462; 0.1149 0.9163 0.4345; 0.1080 0.4121 0.4303; 0.8627 0.7699 0.3893; 0.8686 0.2686 0.3830; 0.4375 0.6519 0.3717; 0.3996 0.1558 0.3603; 0.8790 0.0697 0.3538; 0.3883 0.4047 0.3317; 0.3334 0.9011 0.3288", "Hf": "0.7232 0.6089 0.6230; 0.7292 0.3891 0.6227; 0.7542 0.8880 0.6223; 0.7706 0.1448 0.6165; 0.2689 0.7535 0.5622; 0.2762 0.2453 0.5541; 0.2645 0.5126 0.5308; 0.2741 0.0173 0.5228; 0.7590 0.8813 0.4705; 0.7618 0.3647 0.4685; 0.7210 0.6629 0.4491; 0.7358 0.1461 0.4282; 0.2990 0.5167 0.3834; 0.2465 0.7959 0.3809; 0.2560 0.2886 0.3740; 0.2313 0.0248 0.3718"}}, "notes_on_the_results": {"doubts": ["Any faces with which it leaves its phase are passed over, so its faces needn't be those that it has at other thicknesses.", "The bare film that its change counts from is only metastable, 0.19 J/m² over one that has left the phase, in r²SCAN+rVV10.", "Its polar shift is only rough, and can be off by up to 40% of the crystal's. It's taken from its middle cations' bonded anions alone, as the film is too thin or too rearranged for their whole cages.", "No barrier towards the lower film was calculated, so this one may only rest on a shoulder on the way there."]}, "run_times": ["a crystal's r²SCAN+rVV10 relaxation in VASP, with steps from PET-MAD, 6 runs (12 atoms): 264 to 519 s each on 8 vCPUs (AMD EPYC).", "a search of the faces with the learned potential PET-MAD, 5 runs (24 to 48 atoms): 109 to 564 s each on 16 vCPUs (AMD EPYC, Intel Xeon).", "a film's r²SCAN+rVV10 relaxation in VASP, with steps from PET-MAD, 6 runs (48 atoms): 550 to 1,442 s each on 16 vCPUs (AMD EPYC, Intel Xeon).", "relaxations with the learned potential PET-MAD, 6 runs (24 to 48 atoms): 26 to 72 s each on 8 vCPUs (AMD EPYC, Intel Xeon).", "a film's single points in VASP, in r²SCAN+rVV10, r²SCAN, PBEsol and the LDA, with Bader's charges by critic2 (48 atoms): 887 s on 16 vCPUs (AMD EPYC).", "a film's one-shot HSE06 single point in VASP, after one in r²SCAN+rVV10, 2 runs (24 to 48 atoms): 180 to 564 s each on 16 vCPUs (AMD EPYC, Intel Xeon).", "a film's HSE06 single point in VASP, after one in r²SCAN+rVV10 (48 atoms): 2,022 s on 32 vCPUs (AMD EPYC).", "a crystal's single points in VASP, in r²SCAN+rVV10, r²SCAN, PBEsol and the LDA, with Bader's charges by critic2, 2 runs (12 to 24 atoms): 176 to 234 s each on 16 vCPUs (AMD EPYC).", "a crystal's one-shot HSE06 single point in VASP, after one in r²SCAN+rVV10 (24 atoms): 243 s on 16 vCPUs (AMD EPYC).", "a crystal's HSE06 single point in VASP, after one in r²SCAN+rVV10, 4 runs (12 to 24 atoms): 583 to 2,785 s each on 32 vCPUs (AMD EPYC).", "a crystal's single points in VASP, in r²SCAN+rVV10, r²SCAN, PBEsol and the LDA, with Bader's charges by critic2, 2 runs (12 atoms): 183 to 257 s each on 8 vCPUs (AMD EPYC).", "a crystal's one-shot HSE06 single point in VASP, after one in r²SCAN+rVV10, 3 runs (12 atoms): 124 to 227 s each on 8 vCPUs (AMD EPYC).", "a crystal's r²SCAN+rVV10 relaxation in VASP, with steps from PET-MAD, 3 runs (12 to 24 atoms): 415 to 482 s each on 16 vCPUs (AMD EPYC).", "a film's r²SCAN+rVV10 relaxation in VASP, with steps from PET-MAD, 3 runs (24 atoms): 315 to 368 s each on 8 vCPUs (AMD EPYC, Intel Xeon).", "a film's single points in VASP, in r²SCAN+rVV10, r²SCAN, PBEsol and the LDA, with Bader's charges by critic2 (24 atoms): 324 s on 8 vCPUs (AMD EPYC).", "a film's HSE06 single point in VASP, after one in r²SCAN+rVV10 (24 atoms): 1,199 s on 16 vCPUs (AMD EPYC)."]}